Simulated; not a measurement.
{"formula": "Rb3KLi2Bi2", "space_group": "P3m1", "property": "relaxed structure and formation energy", "method": {"name": "r²SCAN+rVV10", "program": "our DFT code"}, "notes": ["A learned potential took the relaxation's first steps, and DFT finished it. No distortion of lower symmetry was looked for, except any that an order of spins or orbitals brings, so the crystal may be unstable against one.", "The hull is built from a list of measured and predicted phases of these elements, in the same method. Most of those were relaxed by a learned potential and then loosely by DFT, which in a few left the potential's cell as it was.", "Without spin–orbit coupling, which lowers free atoms of Tl, Pb, Bi and Po, the cohesive energy is too high.", "A label such as Rb1 counts that element's sites, in the structure's order.", "The formation energy is relative to bcc Rb, bcc K, bcc Li and rhombohedral Bi.", "Our list of phases has no other structure of this formula, so none was compared.", "Without spin–orbit coupling, the gap in r²SCAN+rVV10 of a compound of Pb, Bi or Po can be far wider than the real one, as it is in PbTe and Bi₂Te₃.", "With spin–orbit coupling a gap in r²SCAN+rVV10 is usually too narrow, so it needn't be nearer the real one than the gap without."], "caution": "Some of these results are doubtful; see the notes after them.", "structure": {"cell": {"a": 5.44, "c": 11.932}, "sites": [["Rb", "1a", 0, 0, 0], ["Rb", "1a", 0, 0, 0.3288], ["Rb", "1b", "1/3", "2/3", 0.5049], ["K", "1b", "1/3", "2/3", 0.8268], ["Li", "1c", "2/3", "1/3", 0.1635], ["Li", "1c", "2/3", "1/3", 0.6756], ["Bi", "1a", 0, 0, 0.6726], ["Bi", "1b", "1/3", "2/3", 0.1639]], "relaxed_in": "r²SCAN+rVV10", "before_relaxation": {"source": "a calculated one from the Open Quantum Materials Database", "space_group": "P3m1", "cell": {"a": 5.442, "c": 12.191}, "sites": [["Rb", "1a", 0, 0, 0], ["Rb", "1a", 0, 0, 0.3263], ["Rb", "1b", "1/3", "2/3", 0.5063], ["K", "1b", "1/3", "2/3", 0.8242], ["Li", "1c", "2/3", "1/3", 0.1633], ["Li", "1c", "2/3", "1/3", 0.6741], ["Bi", "1a", 0, 0, 0.6718], ["Bi", "1b", "1/3", "2/3", 0.1634]]}}, "values": {"formation_energy_eV_per_atom": -0.504, "energy_above_hull_meV_per_atom": 46, "cohesive_energy_eV_per_atom": 1.97, "band_gap_eV": 0.44, "gap_is_direct": true, "least_direct_gap_eV": 0.44, "density_g_per_cm3": 3.95, "volume_Å3_per_atom": 38.22, "magnetic_order": "none", "formation_energy_with_spin_orbit_eV_per_atom": -0.493, "band_gap_with_spin_orbit_eV": 0.0, "states_at_fermi_level_with_spin_orbit_per_eV_per_atom": null, "dimensions_of_bonding": 3, "is_polar": true, "nearest_neighbours_Å": {"Li–Bi": 3.14, "K–Li": 3.62, "Rb–Bi": 3.7, "Rb–Li": 3.7}, "neighbours": {"Rb1": "3 Li at 3.70 Å, 4 Bi (3 at 3.70 and 1 at 3.91 Å), 3 K at 3.76 Å and 1 Rb at 3.92 Å", "Rb2": "4 Bi (3 at 3.71 and 1 at 4.10 Å), 3 Li at 3.71 Å and 4 Rb (3 at 3.78 and 1 at 3.92 Å)", "Rb3": "4 Bi (3 at 3.72 and 1 at 4.07 Å), 3 Li at 3.74 Å, 3 Rb at 3.78 Å and 1 K at 3.84 Å", "K": "3 Li at 3.62 Å, 4 Bi (3 at 3.64 and 1 at 4.02 Å) and 4 Rb (3 at 3.76 and 1 at 3.84 Å)", "Li1": "3 Bi at 3.14 Å and 6 Rb (3 at 3.70 and 3 at 3.71 Å)", "Li2": "3 Bi at 3.14 Å, 3 K at 3.62 Å and 3 Rb at 3.74 Å", "Bi1": "3 Li at 3.14 Å, 3 K at 3.64 Å and 5 Rb (3 at 3.72, 1 at 3.91 and 1 at 4.10 Å)", "Bi2": "3 Li at 3.14 Å, 7 Rb (3 at 3.70, 3 at 3.71 and 1 at 4.07 Å) and 1 K at 4.02 Å"}, "lowest_mixture_of_other_formulas": [{"formula": "RbLi2Bi", "space_group": "Pmmn", "share_of_atoms": 0.5, "formation_energy_eV_per_atom": -0.6, "structure_is_from": "OQMD"}, {"formula": "Rb3Bi", "space_group": "Fm-3m", "share_of_atoms": 0.25, "formation_energy_eV_per_atom": -0.48, "structure_is_from": "the Materials Project"}, {"formula": "RbK2Bi", "space_group": "Fm-3m", "share_of_atoms": 0.25, "formation_energy_eV_per_atom": -0.521, "structure_is_from": "the Materials Project"}], "energy_above_that_mixture_meV_per_atom": 46}, "notes_on_the_results": {"notes": ["The values with spin–orbit coupling rest on a further run, with no atom moved. All the others leave it out. In our tests on six compounds, our DFT code and VASP differed by 0.01 eV per atom on average in the coupling's effect on the formation energy. Its states at the Fermi level have no value with spin–orbit coupling, since the mesh of k-points doesn't resolve so few.", "With a gap as narrow as this crystal's, r²SCAN+rVV10 can put the wrong valley lowest, as it does in Ge.", "No moments survive from a start with parallel spins.", "The band gap is direct, at Γ.", "With spin–orbit coupling any gap is at most 0.01 eV."], "on_the_method": {"known_error": "On compounds with a large volume per atom in our tests, it missed measured formation enthalpies by 0.06 eV per atom and volumes by 1.7% on average. Its competing phases and elements may have used any of our builds. Put on one zero, their energies agreed within 0.13 meV per atom in nine of ten, but about one magnetic run in fifty ended in another state."}}, "run_times": {"relaxation_and_ground_state": ["The learned potential PET-MAD, first guess at the structure, which DFT may not use (8 atoms): 10 s on 4 vCPUs (Intel Xeon).", "Our DFT code, r²SCAN+rVV10 single point, 2 runs (8 atoms): 16 s (36 k-points, spin-polarised) and 20 s (75 k-points) on 4 vCPUs (Intel Xeon).", "Our DFT code, r²SCAN+rVV10 relaxation, 2 runs (8 atoms): 5 s (196 k-points, 3 steps) and 13 s (81 k-points, 6 steps) on 16 vCPUs.", "Our DFT code, r²SCAN+rVV10 single point with band energies (8 atoms, 72 k-points, bands at 68 k-points): 4 s on 16 vCPUs (AMD EPYC).", "Our DFT code, r²SCAN+rVV10 single point with band energies (8 atoms, 72 k-points, bands at 3 k-points): 25 s on 4 vCPUs (Intel Xeon).", "Our DFT code, r²SCAN+rVV10+SOC single point with band energies (8 atoms, 75 k-points, bands at 8 k-points): 15 s on 16 vCPUs (Intel Xeon).", "Our DFT code, r²SCAN+rVV10+SOC single point with density of states (8 atoms, 81 k-points, 648-point k-mesh for the density of states): 70 s on 16 vCPUs (Intel Xeon).", "Together these used 33 vCPU-minutes."]}}